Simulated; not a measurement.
{"formula": "Li2VF6", "space_group": "P4_2/mnm", "property": "a calculation that gave no result", "of": {"calculation": "magnetocrystalline anisotropy", "settings": {"functional": "r2SCAN", "self-consistent": true}}, "method": {"name": "magnetocrystalline anisotropy, for the crystal as relaxed in r²SCAN+U (U = 1 eV on V)", "program": "dft"}, "notes": ["The remaining notes are on the crystal's structure and ground state.", "In our tests on five chlorides and bromides, the gap in r²SCAN with a U was up to 1.5 eV too narrow. We have tested no fluoride, whose gap may be several eV too narrow.", "r²SCAN+U can choose the wrong magnetic order, or give one to a crystal that really has none.", "A U can give moments to a compound with one d electron that really has none, as it does the metal SrVO₃, and VO₂, whose ions really pair."], "caution": "The crystal's structure or ground state is in some doubt; see the notes after the results.", "structure": {"cell": {"a": 4.566, "c": 8.921}, "sites": [["Li", "4e", 0, 0, 0.3321], ["V", "2a", 0, 0, 0], ["F", "4f", 0.2809, 0.2809, 0], ["F", "8j", 0.305, 0.305, 0.3453]], "relaxed_in": "r²SCAN+U (U = 1 eV on V)", "starting_structure": "a calculated one from the Materials Project"}, "ground_state": {"method": "r²SCAN+U", "program": "dft", "energy_above_hull_meV_per_atom": 0, "magnetic_order": "ferromagnetic", "kind_of_order_is_decided_in_this_method": false}, "notes_on_the_results": {"notes": ["The anisotropy is not settled, since letting the spins cant changes it by more than their canting explains, as where the runs fill the orbitals in different ways. The finest k-mesh has 72 points, with a smearing of 0.05 eV.", "The remaining notes are on the crystal's structure and ground state.", "The magnetic order is undecided, since the lowest states are too close to rank with confidence."]}, "run_times": {"this_calculation": ["r²SCAN single point with force-theorem magnetic anisotropy, stopped by an error (18 atoms, 75 k-points, spin-polarised): 17 s on 16 vCPUs (AMD EPYC).", "r²SCAN single point, 2 runs (18 atoms, spin-polarised): 18 s (75 k-points) and 26 s (72 k-points) on 4 vCPUs (AMD EPYC).", "pymatgen, Ewald sums of magnetic dipoles: 2 s on 4 vCPUs (AMD EPYC).", "r²SCAN+SOC single point, 4 runs (18 atoms, 72 k-points): 37 s to 7.7 min each on 16 vCPUs (AMD EPYC), summing to 11 min.", "Together these used 3.1 vCPU-hours."]}}